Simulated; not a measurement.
{"formula": "NbO2F", "space_group": "Imma", "property": "spin–orbit splittings at the band edges", "method": {"name": "r²SCAN with spin–orbit coupling", "program": "dft", "known_error": "In our tests on 11 semiconductors with no atom heavier than tellurium, r²SCAN's split-off energies were typically 5% under the measured ones (in Carrier and Wei, arXiv:cond-mat/0403409), while its gaps are usually too narrow, and its spin splittings have had only one test against measurement (Sakano et al., arXiv:1205.3005)."}, "notes": ["The bands, and so the gap, were made self-consistent with spin–orbit coupling, with no atom moved.", "The crystal has an inversion, which with time reversal keeps every level twofold, so no band's spins are split.", "Coordinates of k are in the reciprocal axes of the conventional cell.", "The remaining notes are on the crystal's structure and ground state.", "The gap in r²SCAN is typically 20 to 30% too narrow, by our tests."], "values": {"r²SCAN_gap_without_the_coupling_eV": 2.53, "r²SCAN_gap_with_the_coupling_eV": 2.5, "valence_top_at": "near k = (0.28, 0.06, 0)", "conduction_bottom_at": "Γ", "valence_spin_splitting_meV": 0, "valence_spin_splitting_coefficient_α_eV_Å": 0, "conduction_split_off_energy_eV": 0.13, "conduction_spin_splitting_meV": 0, "conduction_spin_splitting_coefficient_α_eV_Å": 0}, "measured": ["Measured on NbO2F (alloy, Pm-3m): band gap 3.1 eV (diffuse reflectance).", "Measured on NbO2F (alloy, Pm-3m): band gap 3.2 eV."], "structure": {"cell": {"a": 7.622, "b": 16.919, "c": 5.669}, "sites": [["Nb", "4e", 0, 0.25, 0.3202], ["Nb", "8h", 0, 0.0826, 0.7709], ["O", "4a", 0, 0, 0], ["O", "4c", 0.25, 0.25, 0.25], ["O", "8g", 0.25, 0.5797, 0.25], ["O", "8h", 0, 0.1664, 0.5264], ["F", "4b", 0, 0, 0.5], ["F", "8h", 0, 0.1647, 0.0153]], "relaxed_in": "r²SCAN", "starting_structure": "a calculated one from the Materials Project"}, "ground_state": {"method": "r²SCAN", "program": "dft", "energy_above_hull_meV_per_atom": 78, "magnetic_order": "none"}, "notes_on_the_results": {"notes": ["Without the coupling, the conduction edge at Γ has three levels within 67 meV. With it, the second pair of levels there lies 43 meV higher than the first, and the third 157 meV higher. That fits one threefold level which the crystal field has split, with a split-off energy of 127 meV, though the levels' orbitals weren't examined.", "Without the coupling, the valence edge isn't a threefold level that lies clear of the other bands, so it gets no split-off energy.", "The remaining notes are on the crystal's structure and ground state.", "The crystal lies 78 meV per atom above another structure of this formula, one from our own calculations in space group P3_121."]}, "run_times": {"this_property": ["r²SCAN+SOC single point with band energies (24 atoms, 24 k-points, with a search for the band edges over many further k-points): 32 s on 16 vCPUs (Intel Xeon)."]}}